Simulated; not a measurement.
{"formula": "Sm3CuSiS7", "space_group": "P6_3", "property": "refractive index and optical absorption", "method": {"name": "r²SCAN by independent particles, moved to HSE06's gap, without excitons, local fields, phonons or spin–orbit coupling", "program": "our DFT code"}, "notes": ["The 4f electrons of Sm are held in the core, so every transition from or to them is missing, and the real crystal can absorb light below these onsets.", "The onsets share the error of HSE06's gap. In our tests on 80 compounds of Cu or Ag, HSE06 missed the measured gap by 0.35 eV on average, and was usually too narrow.", "Coordinates of k are in the reciprocal axes of the conventional cell.", "The remaining notes are on the crystal's structure and ground state.", "Sm is calculated as trivalent, with its 4f electrons held in the core, so their moment and levels are left out. Its PAW file is pslibrary's, regenerated with an added f projector that was set by agreement with VASP.", "Sm's empty 4f level may really lie below the conduction band, and narrow the gap.", "r²SCAN puts Cu's and Ag's filled d levels too high, so such a compound's gap is typically 0.6 to 1.1 eV too narrow, and can close."], "structure": {"cell": {"a": 10.063, "c": 5.738}, "sites": [["Sm", "6c", 0.1257, 0.357, 0], ["Cu", "2a", 0, 0, 0.47], ["Si", "2b", "1/3", "2/3", 0.5881], ["S", "2b", "1/3", "2/3", 0.2222], ["S", "6c", 0.0892, 0.253, 0.4813], ["S", "6c", 0.1106, 0.5866, 0.7327]], "relaxed_in": "r²SCAN", "starting_structure": "a calculated one from the Materials Project"}, "values": {"refractive_index_at_long_wavelengths": 2.56, "electronic_permittivity": 6.55, "refractive_index_at_589_nm": 2.71, "refractive_index_at_589_nm_by_polarisation": {"across c": 2.75, "along c": 2.64}, "birefringence_at_long_wavelengths": 0.082, "birefringence_at_589_nm": 0.111, "abbe_number": 13, "onset_of_direct_absorption_at_1_per_μm_eV": 3.01, "onset_above_band_gap_eV": 0.44, "onset_of_direct_absorption_at_10_per_μm_eV": 3.6, "direct_absorption_at_589_nm_per_μm": 0, "efficiency_of_an_ideal_solar_cell_0.5_μm_thick_by_direct_absorption_percent": 4.2}, "ground_state": {"method": "r²SCAN", "program": "our DFT code", "energy_above_hull_meV_per_atom": 0, "magnetic_order_without_4f_moments": "none"}, "notes_on_the_results": {"notes": ["Every transition is moved up by 0.68 eV, which makes the least direct gap 2.78 eV, as in HSE06. The band gap in HSE06 is 2.58 eV, and without phonons nothing is absorbed between the two.", "The transition across r²SCAN's least direct gap, at a point near k = (0.33, 0.25, 0), is weak: its Kane energy 2|p|²/m is 0.01 eV, as a mean over polarisations (0.02 across c and 0.00 along c). The first transition at that point whose mean Kane energy is 1 eV or more lies 1.40 eV higher.", "Some polarisation reaches 1 per μm at 3.00 eV, and at 3.37 eV all of them do, a spread of 0.37 eV. By axis, it is first reached at 3.00 eV across c and 3.37 eV along c.", "Up to 10 eV, the mean ε₂, smoothed, has a peak of 10 at 7.1 eV.", "Sunlight (AM1.5G) offers 5.3 mA/cm² above the band gap of 2.58 eV, of which a film 500 nm thick on a mirror, with no reflection at its front, absorbs 2.0 by direct transitions. With only the radiative loss of a perfect absorber with that gap, a film's efficiency would be 4.2%."], "on_the_method": {"known_error": "We have no test with 4f electrons held in the core, and in our tests on 54 other crystals with direct gaps over 1.2 eV, it missed the refractive index measured below the gap by 3% on average."}}, "run_times": {"this_property": ["Our DFT code, HSE06 single point with band energies (24 atoms, 36 k-points, bands at 4 k-points): 7.8 min on 16 vCPUs (AMD EPYC).", "Our DFT code, r²SCAN single point with independent-particle optics, 2 runs (24 atoms, 45 k-points): 42 s (1 k-point for the optics, 69 empty bands) and 9.6 min (126 empty bands) on 4 vCPUs (AMD EPYC).", "Together these used 2.8 vCPU-hours."]}}